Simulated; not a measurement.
{"formula": "NbC", "space_group": "Fm-3m", "property": "sound speeds, the Debye temperature, and rough estimates of the thermal conductivity", "method": {"name": "Christoffel's equation for sound, starting from the crystal as relaxed in r²SCAN+D3", "program": "dft", "run_in": "r²SCAN+D3", "by_quantity": ["Debye temperature, longitudinal speed of sound, transverse speed of sound: r²SCAN+D3, from the elastic constants"], "in_general": "The elastic constants, from strained cells in the ground state's own method, give the speeds and the Debye temperature. Cahill's model gives the conductivity of a glass, and Slack's formula a rough one for the crystal, with no scattering calculated and the anharmonicity guessed from Poisson's ratio. In our test on 51 measured crystals, with r²SCAN's elastic constants, Slack's was typically off by a factor of 2.6, either way. The ground state's own program gives the stresses. Our own scripts fit the elastic constants to them, and apply the published formulas."}, "values": {"longitudinal_sound_speed_of_a_polycrystal_in_km/s": 8.86, "shear_sound_speed_of_a_polycrystal_in_km/s": 5.31, "Debye_mean_of_the_sound_speeds_in_km/s": 5.85, "highest_sound_speed_in_any_direction_in_km/s": 9.49, "lowest_sound_speed_in_any_direction_in_km/s": 4.86, "acoustic_impedance_of_a_polycrystal_in_MRayl": 69.4, "Debye_temperature_from_the_elastic_constants_in_K": 780, "least_lattice_thermal_conductivity_at_300_K_by_Cahill's_model_in_W/(m_K)": 1.53, "lattice_thermal_conductivity_at_300_K_by_Slack's_formula_in_W/(m_K)": null}, "structure": {"cell": {"a": 4.466}, "sites": [["Nb", "4a", 0, 0, 0], ["C", "4b", 0.5, 0.5, 0.5]], "relaxed_in": "r²SCAN+D3", "starting_structure": "a measured one from the Crystallography Open Database"}, "notes_on_the_results": {"notes": ["Sound, from the elastic constants by the DFT code's r²SCAN+D3: in a polycrystal 8.86 km/s lengthwise and 5.31 in shear, from a bulk modulus of 320 GPa, a shear modulus of 221 GPa and a density of 7.82 g/cm³. Its acoustic impedance is 69.4 MRayl.", "The three waves' speeds in km/s are 9.49, 4.86 and 4.86 along a. Over all directions they range from 4.86 to 9.49.", "Debye temperature: 780 K, from a mean speed of 5.85 km/s, which is over the single crystal's directions and weights the slowest waves most.", "Cahill's model gives 1.53 W/(m K) at 300 K for the conductivity that its lattice would have as a glass, which is roughly the least that it could have.", "In r²SCAN+D3 it is a metal, whose electrons carry and scatter heat, so Slack's estimate is left out."]}, "run_times": {"this_calculation": ["r²SCAN+D3 relaxation in a fixed cell for the elastic constants, 2 runs (2 atoms, 26×26×26 k-mesh, 1 step): 7 to 8 s each on 16 vCPUs."]}}